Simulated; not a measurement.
{"formula": "La(HCO2)3", "space_group": "R3m", "property": "infrared spectrum", "method": {"name": "r²SCAN, from the harmonic vibrations at Γ and the Born charges", "program": "dft", "known_error": "In our tests of r²SCAN on 200 measured infrared and Raman lines of 41 crystals, half of the frequencies were within 1.6% and nine in ten within 7%, soft ones worst, but no intensity was compared with a measurement."}, "notes": ["By symmetry, the optical modes are 8A1 + 12E, seen in both Raman and infrared spectra; and 4A2, seen in neither.", "Only a few kinds of bond are examined in naming a mode's motion, so it may also stretch others.", "The lines are at their harmonic, transverse frequencies. Stability away from Γ wasn't calculated. Intensities are areas, averaged over directions and for a mole of the formula as it's written. A relative one has the largest as 100, and is null where symmetry forbids the line. Brackets give the direction of the field that is absorbed. Only the main shares of the kinetic energy are given.", "Harmonic stretches of bonds to H lie several per cent above the real ones.", "The remaining notes are on the crystal's structure and ground state.", "The gap in r²SCAN is typically 20 to 30% too narrow, by our tests."], "structure": {"cell": {"a": 10.729, "c": 4.171}, "sites": [["La", "3a", 0, 0, 0], ["H", "9b", 0.1616, 0.8384, 0.4569], ["C", "9b", 0.1805, 0.8195, 0.2071], ["O", "9b", 0.135, 0.865, 0.9861], ["O", "9b", 0.248, 0.752, 0.1638]], "relaxed_in": "r²SCAN", "starting_structure": "a calculated one from the Materials Project"}, "values": {"infrared_active_lines": 20, "strongest_line_cm-1": 1592, "its_intensity_km_per_mol": 4310, "total_intensity_km_per_mol": 7597, "highest_polar_longitudinal_frequency_cm-1": 3022, "lines": [{"frequency_cm-1": 115, "symmetry": "E (⊥ c)", "relative_intensity": 1, "raman_active": true, "kinetic_energy": "O 62%, C 21%", "motion": "shifts HCO₂ groups"}, {"frequency_cm-1": 116, "symmetry": "A2", "relative_intensity": null, "raman_active": false, "kinetic_energy": "O 87%", "motion": "turns HCO₂ groups"}, {"frequency_cm-1": 152, "symmetry": "E (⊥ c)", "relative_intensity": 0, "raman_active": true, "kinetic_energy": "O 44%, C 33%, H 19%", "motion": "turns HCO₂ groups"}, {"frequency_cm-1": 159, "symmetry": "A1 (∥ c)", "relative_intensity": 4, "raman_active": true, "kinetic_energy": "La 45%, O 39%"}, {"frequency_cm-1": 172, "symmetry": "E (⊥ c)", "relative_intensity": 0, "raman_active": true, "kinetic_energy": "O 66%, C 21%"}, {"frequency_cm-1": 188, "symmetry": "A2", "relative_intensity": null, "raman_active": false, "kinetic_energy": "O 75%, C 22%", "motion": "shifts HCO₂ groups"}, {"frequency_cm-1": 216, "symmetry": "E (⊥ c)", "relative_intensity": 22, "raman_active": true, "kinetic_energy": "O 53%, La 24%", "motion": "stretches La–O"}, {"frequency_cm-1": 236, "symmetry": "A1 (∥ c)", "relative_intensity": 1, "raman_active": true, "kinetic_energy": "O 86%", "motion": "shifts HCO₂ groups"}, {"frequency_cm-1": 238, "symmetry": "E (⊥ c)", "relative_intensity": 0, "raman_active": true, "kinetic_energy": "O 83%", "motion": "turns HCO₂ groups"}, {"frequency_cm-1": 262, "symmetry": "A1 (∥ c)", "relative_intensity": 1, "raman_active": true, "kinetic_energy": "O 73%, C 18%", "motion": "turns HCO₂ groups"}, {"frequency_cm-1": 262, "symmetry": "E (⊥ c)", "relative_intensity": 0, "raman_active": true, "kinetic_energy": "O 86%", "motion": "turns HCO₂ groups"}, {"frequency_cm-1": 267, "symmetry": "A2", "relative_intensity": null, "raman_active": false, "kinetic_energy": "H 36%, O 32%, C 31%", "motion": "turns HCO₂ groups"}, {"frequency_cm-1": 778, "symmetry": "E (⊥ c)", "relative_intensity": 0, "raman_active": true, "kinetic_energy": "O 75%, C 23%", "motion": "bends HCO₂ groups"}, {"frequency_cm-1": 778, "symmetry": "A1 (∥ c)", "relative_intensity": 5, "raman_active": true, "kinetic_energy": "O 73%, C 25%", "motion": "bends HCO₂ groups"}, {"frequency_cm-1": 1087, "symmetry": "A2", "relative_intensity": null, "raman_active": false, "kinetic_energy": "H 59%, C 36%", "motion": "bends HCO₂ groups"}, {"frequency_cm-1": 1097, "symmetry": "E (⊥ c)", "relative_intensity": 0, "raman_active": true, "kinetic_energy": "H 59%, C 36%", "motion": "bends HCO₂ groups"}, {"frequency_cm-1": 1377, "symmetry": "E (⊥ c)", "relative_intensity": 4, "raman_active": true, "kinetic_energy": "O 55%, C 41%", "motion": "stretches C–O symmetrically"}, {"frequency_cm-1": 1381, "symmetry": "A1 (∥ c)", "relative_intensity": 7, "raman_active": true, "kinetic_energy": "O 56%, C 38%", "motion": "stretches C–O symmetrically"}, {"frequency_cm-1": 1424, "symmetry": "A1 (∥ c)", "relative_intensity": 5, "raman_active": true, "kinetic_energy": "H 69%, O 21%", "motion": "bends HCO₂ groups"}, {"frequency_cm-1": 1443, "symmetry": "E (⊥ c)", "relative_intensity": 16, "raman_active": true, "kinetic_energy": "H 81%, O 15%", "motion": "bends HCO₂ groups"}, {"frequency_cm-1": 1592, "symmetry": "E (⊥ c)", "relative_intensity": 100, "raman_active": true, "kinetic_energy": "C 67%, O 21%", "motion": "stretches C–O antisymmetrically"}, {"frequency_cm-1": 1593, "symmetry": "A1 (∥ c)", "relative_intensity": 8, "raman_active": true, "kinetic_energy": "C 61%, H 23%, O 16%", "motion": "stretches C–O antisymmetrically"}, {"frequency_cm-1": 3021, "symmetry": "A1 (∥ c)", "relative_intensity": 0, "raman_active": true, "kinetic_energy": "H 92%", "motion": "stretches C–H"}, {"frequency_cm-1": 3022, "symmetry": "E (⊥ c)", "relative_intensity": 0, "raman_active": true, "kinetic_energy": "H 92%", "motion": "stretches C–H"}]}, "ground_state": {"method": "r²SCAN", "program": "dft", "energy_above_hull_meV_per_atom": 123, "magnetic_order": "none"}, "notes_on_the_results": {"notes": ["The Born charges, as means over directions and each element's atoms, are 4.35 for La, 0.09 for H, 1.60 for C and −1.57 for O. A line's dipole needn't follow from the mean Born charges, since their principal values run from 0.32 to 3.51 for C and from −2.97 to −0.58 for O."]}, "run_times": {"this_property": ["r²SCAN DFPT Γ-point phonons, permittivity and Born charges with their ground state (13 atoms, 112 k-points, further k-points of its own for the field's response): 29 s on 16 vCPUs (Intel Xeon)."]}}